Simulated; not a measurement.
{"material": "Al0.75Sc0.25N with Ga on 16.7% of the cation sites, as a (0001) film at -2% biaxial strain", "series": ["Al0.75Sc0.25N with 8 X on cation sites, in a cell of 48 formula units, as a film at -2% strain: the element X changes", "Al0.75Sc0.25N with n Ga on cation sites, in a cell of 48 formula units, as a film at -2% strain: the number n changes", "Al0.75Sc0.25N with 8 Ga on cation sites, in a cell of 48 formula units, as a film: the strain changes"], "method": "Plane-wave PAW DFT in our DFT code, with static nuclei, in a neutral periodic cell of 48 formula units, Al28Sc12Ga8N48. Structures were searched with the learned potential PET-MAD, which also proposed the steps, and relaxed on r²SCAN+rVV10's forces at the k-point (¼, ¼, ¼). Values in r²SCAN, PBEsol and LDA are each relaxed again in that functional, on its own lattice, and HSE06's are single points on the r²SCAN+rVV10 structures. Energies, gaps and charges are taken on four k-points that include Γ, after a search for lower electronic states, which also tries spin in the main method, and in the others if the gap is narrow. A gap is between the last filled and the first empty level there, a defect's included. The smooth cutoff is centred at 570 eV, or 510 eV in HSE06. The film is a bulk cell with no surfaces, whose plane is held at this strain from the same composition's stress-free wurtzite phase (positive is tensile). Its height is free. The cations are in one fixed quasi-random arrangement. Coordinations are Hoppe's effective ones, with their weighted bond lengths. The layered structure is the wurtzite's own cell, relaxed with each column's mean buckling held at zero, so it needn't be a minimum. Two cells' levels are lined up by the mean electrostatic potential at their N atoms. There is no vibrational, surface or interface energy.", "known_errors": ["The checks against measurements give mean differences, for r²SCAN+rVV10 unless another method is named. Our marks were set beforehand. A value's is in brackets, and changes between compositions or stresses have to be within 50% of their size, with 80% going the right way.", "The lattice constant a, against AlScN and GaScN films: 0.8% off on 13 values (mark 1%); the changes are 31% off; 9 of 9 go the right way. This met our marks.", "The ratio c/a, against AlScN, AlBN, GaScN and ZnMgO films: 0.9% off on 20 values (mark 1.5%); the changes are 33% off; 12 of 12 go the right way. This met our marks.", "The HSE06 gap, against AlScN, AlBN, AlYN and ZnMgO films: 12% off on 13 values (mark 10%); the changes are 39% off; 7 of 8 go the right way. This missed our marks.", "The dopant's share past which rock salt is lower than wurtzite, against where it first appears in films: 33% off on 4 values (mark 25%). This missed our marks. It's 49% against 35 to 40% in AlScN, 37% against 58% in ZnMgO, and 19% against 30% in AlCrN.", "Other dopants weren't checked, nor the effects of vacancies or strain.", "VASP's r²SCAN+rVV10 differs by 1% on 7 energies (of 339 meV per formula unit on average).", "In undoped crystals, on 33 energies (of 350 meV per formula unit on average), the differences from the RPA are 3% for r²SCAN+rVV10, 5% for r²SCAN, 9% for PBEsol, 6% for LDA and 4% for HSE06.", "A doped cell's stress-free phases are searched twice, the second time harder. So a lower form may remain.", "Another quasi-random arrangement of the dopants changed 36 energies between phases by 5% on average, and 27 meV per formula unit at most."], "energy_over_the_wurtzite_phase_meV_per_formula_unit": {"layered hexagonal (held flat)": {"r²SCAN+rVV10": 484.7, "r²SCAN": 488.2, "PBEsol": 443.4, "LDA": 452.7, "HSE06": 482.2, "methods_agree_on_the_sign": "yes"}}, "lowest_of_these": {"r²SCAN+rVV10": "wurtzite", "r²SCAN": "wurtzite", "PBEsol": "wurtzite", "LDA": "wurtzite", "HSE06": "wurtzite"}, "changes": {"from": "Al0.75Sc0.25N with Ga on 16.7% of the cation sites, as a (0001) film at 0% biaxial strain", "the layered hexagonal (held flat) phase's energy over the wurtzite phase's, in meV per formula unit": {"r²SCAN+rVV10": 153.3, "r²SCAN": 149.2, "PBEsol": 150.3, "LDA": 157.5, "HSE06": 150.4, "methods_agree_on_the_sign": "yes"}, "the wurtzite phase's gap, in eV": {"r²SCAN+rVV10": 0.06, "r²SCAN": 0.06, "PBEsol": 0.12, "LDA": 0.12, "HSE06": 0.11, "methods_agree_on_the_sign": "yes"}, "the wurtzite phase's last filled and first empty levels, in eV": {"HSE06": [-0.17, -0.06]}}, "phases": {"wurtzite": {"search": "PET-MAD relaxed 17 starts, of which 17 kept this phase, and r²SCAN+rVV10 refined 1.", "r²SCAN+rVV10": {"a_A": 3.163, "c_A": 5.146, "c_over_a": 1.627, "mean_u": 0.38, "least_and_most_buckling_of_a_column_A": [0.43, 0.71], "volume_per_cation_site_A3": 22.3, "by_element": {"Al": {"coordination": 4.0, "bond_A": 1.885, "bader_charge_e": 2.5}, "Ga": {"coordination": 4.0, "bond_A": 1.942, "bader_charge_e": 1.65}, "Sc": {"coordination": 4.0, "bond_A": 2.055, "bader_charge_e": 1.88}, "N": {"coordination": 3.8, "bond_A": 1.923, "bader_charge_e": -2.2}}, "mean_stress_in_the_plane_GPa": -7.5}, "r²SCAN": {"a_A": 3.167, "c_A": 5.156}, "PBEsol": {"a_A": 3.168, "c_A": 5.149}, "LDA": {"a_A": 3.143, "c_A": 5.104}, "gap_eV": {"r²SCAN+rVV10": 3.99, "r²SCAN": 4.01, "PBEsol": 3.55, "LDA": 3.54, "HSE06": 4.9}}, "layered hexagonal (held flat)": {"r²SCAN+rVV10": {"a_A": 3.163, "c_A": 4.692, "c_over_a": 1.483, "mean_u": 0.5, "least_and_most_buckling_of_a_column_A": [0.0, 0.0], "volume_per_cation_site_A3": 20.33, "by_element": {"Al": {"coordination": 3.1, "bond_A": 1.789, "bader_charge_e": 2.52}, "Ga": {"coordination": 3.0, "bond_A": 1.815, "bader_charge_e": 1.7}, "Sc": {"coordination": 4.0, "bond_A": 1.999, "bader_charge_e": 1.85}, "N": {"coordination": 3.1, "bond_A": 1.828, "bader_charge_e": -2.21}}, "mean_stress_in_the_plane_GPa": -40.9}, "r²SCAN": {"a_A": 3.167, "c_A": 4.729}, "PBEsol": {"a_A": 3.168, "c_A": 4.667}, "LDA": {"a_A": 3.143, "c_A": 4.606}, "gap_eV": {"r²SCAN+rVV10": 2.38, "r²SCAN": 2.44, "PBEsol": 1.93, "LDA": 1.86, "HSE06": 3.16}, "last_filled_and_first_empty_levels'_shifts_from_the_wurtzite_phase_eV": {"HSE06": [1.43, -0.31]}}}, "r²SCAN+rVV10_structure_of_the_wurtzite_phase": {"cell_A": [[9.489, 0.0, 0.0], [0.0, 10.957, 0.0], [0.0, 0.0, 10.293]], "fractional_positions": {"Al": "0.9998 0.0035 0.9982; 0.1611 0.2511 0.0032; 0.9985 0.1634 0.2483; 0.1631 0.4127 0.2462; 0.9942 0.0014 0.5009; 0.9946 0.1660 0.7514; 0.9993 0.4988 0.9977; 0.1581 0.9215 0.2574; 0.9951 0.4985 0.5028; 0.1578 0.7531 0.5039; 0.9929 0.6657 0.7475; 0.1588 0.9184 0.7454; 0.3301 0.1726 0.2588; 0.5022 0.4100 0.2564; 0.5084 0.2500 0.4966; 0.3320 0.4970 0.0085; 0.5010 0.7494 0.9979; 0.5054 0.9216 0.2556; 0.5073 0.7506 0.5041; 0.5035 0.9146 0.7461; 0.8366 0.2471 0.9984; 0.6697 0.1623 0.2564; 0.8340 0.2490 0.5025; 0.6738 0.1639 0.7455; 0.8375 0.7495 0.9963; 0.8383 0.9207 0.2495; 0.6739 0.5002 0.5032; 0.8394 0.9171 0.7490", "Ga": "0.1550 0.2523 0.4990; 0.1593 0.4157 0.7555; 0.0015 0.6695 0.2530; 0.6733 0.9991 0.5027; 0.8374 0.4143 0.7511; 0.6684 0.5022 0.0003; 0.8337 0.7507 0.5022; 0.6740 0.6712 0.7530", "Sc": "0.1552 0.7501 0.9957; 0.3297 0.9981 0.0081; 0.5044 0.2529 0.0065; 0.3331 0.9967 0.4858; 0.3299 0.1638 0.7422; 0.5056 0.4155 0.7459; 0.3333 0.6714 0.2470; 0.3286 0.4968 0.4896; 0.3321 0.6696 0.7465; 0.6726 0.9957 0.9948; 0.8373 0.4124 0.2483; 0.6695 0.6726 0.2456", "N": "0.0010 0.0029 0.1854; 0.1623 0.2477 0.1903; 0.9920 0.1625 0.4343; 0.1455 0.4148 0.4281; 0.9974 0.0046 0.6861; 0.1483 0.2523 0.6877; 0.9997 0.1679 0.9383; 0.1653 0.4164 0.9471; 0.0123 0.5059 0.1800; 0.1598 0.7635 0.1946; 0.0008 0.6617 0.4432; 0.1463 0.9125 0.4393; 0.9993 0.5038 0.6872; 0.1485 0.7556 0.6899; 0.9840 0.6550 0.9296; 0.1555 0.9249 0.9285; 0.3313 0.0035 0.2201; 0.5022 0.2444 0.2085; 0.3339 0.1829 0.4437; 0.5169 0.4134 0.4411; 0.3321 0.9834 0.6893; 0.5145 0.2398 0.6797; 0.3235 0.1734 0.9441; 0.4963 0.4270 0.9449; 0.3343 0.4847 0.1972; 0.5003 0.7683 0.1789; 0.3322 0.6830 0.4533; 0.5163 0.9081 0.4368; 0.3233 0.4935 0.6868; 0.5128 0.7550 0.6856; 0.3394 0.6600 0.9541; 0.4977 0.9065 0.9283; 0.6692 0.0006 0.1989; 0.8324 0.2352 0.1831; 0.6719 0.1673 0.4405; 0.8339 0.4141 0.4508; 0.6717 0.9978 0.6963; 0.8348 0.2461 0.6872; 0.6788 0.1713 0.9278; 0.8372 0.4121 0.9454; 0.6563 0.4944 0.1885; 0.8457 0.7612 0.1803; 0.6658 0.6628 0.4469; 0.8380 0.9168 0.4353; 0.6802 0.5074 0.6866; 0.8381 0.7557 0.6909; 0.6692 0.6720 0.9460; 0.8500 0.9097 0.9326"}}, "run_times": ["one phase's search with PET-MAD, and its r²SCAN+rVV10 relaxations in our DFT code, 2 runs (96 atoms): 133 to 204 s each on 8 vCPUs (AMD EPYC).", "one phase's r²SCAN+rVV10 relaxations in our DFT code as a clamped film, with starts and steps from PET-MAD (96 atoms): 85 s on 8 vCPUs (AMD EPYC).", "one route's r²SCAN+rVV10 relaxations and elastic bands in our DFT code, with starts and steps from PET-MAD (96 atoms): 410 s on 8 vCPUs (AMD EPYC).", "r²SCAN+rVV10 single points in our DFT code, with a search for lower electronic states and Bader charges (96 atoms): 540 s on 8 vCPUs (AMD EPYC).", "the phases, bands and saddle relaxed again in r²SCAN, in our DFT code, with steps from PET-MAD (96 atoms): 550 s on 8 vCPUs (AMD EPYC).", "r²SCAN single points in our DFT code, with a search for lower electronic states (96 atoms): 216 s on 8 vCPUs (AMD EPYC).", "the phases, bands and saddle relaxed again in PBEsol, in our DFT code, with steps from PET-MAD (96 atoms): 454 s on 8 vCPUs (AMD EPYC).", "PBEsol single points in our DFT code, with a search for lower electronic states (96 atoms): 99 s on 8 vCPUs (Intel Xeon).", "the phases, bands and saddle relaxed again in LDA, in our DFT code, with steps from PET-MAD (96 atoms): 1,224 s on 8 vCPUs (Intel Xeon).", "LDA single points in our DFT code, with a search for lower electronic states (96 atoms): 39 s on 8 vCPUs (AMD EPYC).", "HSE06 single points in our DFT code, with a search for lower electronic states (96 atoms): 27 s on one H100."]}